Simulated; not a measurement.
{"formula": "GaAlAs2", "space_group": "P-4m2", "property": "surface energy and band edges", "of": {"face": "(1 1 2)", "termination": "GaAlAs2, with GaAlAs2 at 2.01 Å beneath it as cut"}, "method": {"name": "r²SCAN on a slab, with HSE06 for the band edges that are marked so", "program": "dft", "known_error": "In our tests on ten faces, ionisation energies were on average 0.4 eV off in HSE06 and 0.8 in r²SCAN, and up to 1.1 and 1.7 too low (MgO), and seven faces' affinities 0.3 and 0.4 eV off on average, and up to 0.9 and 1.2; the surface energy is untested."}, "notes": ["The band edges are the crystal's own, and leave out the face's states in the gap.", "The cut breaks 4.4 Al–As (2.45 Å) and 4.4 Ga–As (2.46 Å) bonds per nm², for the two new faces together.", "The slab is bare and stoichiometric. A learned potential (PET-OMat) chose its cut and starting positions, from which r²SCAN relaxed it, with its middle held. A reconstruction may have been missed.", "The remaining notes are on the crystal's structure and ground state.", "The gap in r²SCAN is typically 20 to 30% too narrow, by our tests."], "structure": {"cell": {"a": 4.013, "c": 5.668}, "sites": [["Ga", "1a", 0, 0, 0], ["Al", "1c", 0.5, 0.5, 0.5], ["As", "2g", 0, 0.5, 0.2507]], "relaxed_in": "r²SCAN", "starting_structure": "an ordered model of a disordered alloy, made by putting other elements into a structure from the Materials Project or the Crystallography Open Database and relaxing it with the learned potential PET-OMat", "slab": {"atoms": 40, "thickness_A": 20.1, "surface_cell": {"a": 5.68, "b": 8.02, "gamma": 90.0}}}, "values": {"surface_energy_J_per_m2": 0.79, "ionisation_energy_eV": 5.38, "electron_affinity_eV": 3.91, "ionisation_energy_hse06_eV": 5.56, "electron_affinity_hse06_eV": 3.72, "gap_at_face_eV": 1.29, "empty_surface_states_below_conduction_bottom_eV": 0.18, "tensile_surface_stress_averaged_over_directions_N_per_m": 0.6, "outer_atoms_move_out_from_slab_middle_A": {"As": 0.22, "Al": -0.46, "Ga": -0.46}}, "ground_state": {"method": "r²SCAN", "program": "dft", "energy_above_hull_meV_per_atom": 4, "magnetic_order": "none"}, "run_times": {"this_property": ["The learned potential PET-OMat, first guess at the structure, which DFT may not use (4 atoms): 8 s on 4 vCPUs (Intel Xeon).", "The learned potential PET-OMat, screening and relaxations of candidate slabs, 3 runs (at most 128 atoms): from 24 s (1 face) to 1.9 min (12 faces) on 16 vCPUs (Intel Xeon), summing to 2.7 min.", "r²SCAN single point, 12 runs: from 6 s (4 atoms, 120 k-points) to 51 s (28 atoms, 12 k-points, cell with vacuum) on 4 vCPUs (AMD EPYC), summing to 4.4 min.", "r²SCAN single point (40 atoms, 12 k-points, cell with vacuum): 26 s on 16 vCPUs (Intel Xeon).", "r²SCAN relaxation in a fixed cell, 6 runs (cell with vacuum): from 10 s (32 atoms, 9 k-points, 2 steps) to 25 s (40 atoms, 6 k-points, 5 steps) on 16 vCPUs, summing to 1.7 min.", "r²SCAN single point with band energies, 3 runs (cell with vacuum): from 27 s (32 atoms, 16 k-points, bands at 17 k-points) to 52 s (40 atoms, 12 k-points, bands at 22 k-points) on 16 vCPUs (AMD EPYC), summing to 1.9 min.", "r²SCAN single point with band energies, 2 runs (4 atoms, bands at 1 k-point): 5 s (72 k-points) and 6 s (245 k-points) on 4 vCPUs (AMD EPYC).", "HSE06 single point with band energies (4 atoms, 245 k-points, bands at 2 k-points): 19 s on 16 vCPUs (AMD EPYC).", "HSE06 single point, 3 runs (cell with vacuum): from 68 s (16 atoms, 9 k-points) to 5.6 min (28 atoms, 6 k-points) on 16 vCPUs (AMD EPYC), summing to 8.7 min.", "Together these used 4.5 vCPU-hours.", "These runs were for 3 cuts of its faces together."]}}